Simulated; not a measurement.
{"formula": "Ca2Ta2O7", "space_group": "C2/m", "property": "point defect", "of": {"defect": "Ti on Ta's site"}, "method": {"name": "r²SCAN supercell at one k-point, searched from several starting structures in PBEsol, corrected for its size, and set against HSE06's band edges", "program": "VASP 6.6.1, with our DFT code for the band edges and the permittivity, and pydefect 0.10.1 for the correction", "known_error": "Twenty-four acceptors' levels were 0.26 eV from measured ones on average, and mostly too deep; formation energies were 0.5 eV off for Schottky and Frenkel pairs, nearly all in halides, and a like calculation of neutral oxygen vacancies was 0.8 eV off."}, "notes": ["Charges from +3 to −1 were calculated, in a supercell of 66 atoms whose images lie 9.7 Å apart. There, at one mean-value k-point, away from Γ, VASP relaxed 20 defect structures with PBEsol, and then, with r²SCAN, the best at each charge that the defect held. A relaxation stops, often at its first step in the second functional, once it is predicted to gain under 4 meV more in the first or 8 meV in the second, and that gain is counted. One that runs out of steps may have up to 50 meV left. The size correction (after Kumagai and Oba) uses a static permittivity of 6.7 to 14.2 by axis.", "Where Ti has a partly filled d or f shell, its levels are less sure, since r²SCAN misplaces such a shell.", "The remaining notes are on the crystal's structure and ground state.", "In a wide-gap oxide of Ti, V, Nb, Ta, Mo or W, the gap in r²SCAN is typically 0 to 15% below the measured edge of absorption, by our tests."], "caution": "Some of these results are doubtful; see the notes after them.", "structure": {"cell": {"a": 6.709, "b": 9.698, "c": 5.514, "beta": 100.68}, "sites": [["Ca", "4g", 0, 0.3122, 0], ["Ta", "4i", 0.255, 0, 0.3906], ["O", "2c", 0, 0, 0.5], ["O", "4i", 0.4345, 0, 0.707], ["O", "8j", 0.2265, 0.1588, 0.2055]], "relaxed_in": "r²SCAN", "starting_structure": "a calculated one from the Alexandria database"}, "values": {"host_band_gap_eV": 6.25, "stable_charges": [1, 0, -1], "further_charges_may_be_stable": true, "transition_levels": [{"charges": "+1/0", "above_valence_band_eV": 1.2, "below_conduction_band_eV": 5.05}, {"charges": "0/-1", "above_valence_band_eV": 1.29, "below_conduction_band_eV": 4.95}], "formation_energy_with_fermi_level_at_valence_band_top_eV": {"+1": 0.85, "0": 2.05, "-1": 3.35}, "formation_energy_with_fermi_level_in_mid_gap_eV": 0.22, "growth_for_these_energies": {"favours_the_defect": "most", "chemical_potentials_from_elements_at_0_K_eV": {"Ti": -8.14, "Ta": -8.61}, "in_equilibrium_with": ["the phases into which the crystal would decompose, in its place", "O₂ gas at 1000 K and 1 bar", "solid Ca₅Ta₄O₁₅ (structure by analogy)", "solid CaTa₂O₆ from the Materials Project", "solid CaTiO₃ from the Materials Project"]}, "unpaired_electrons": {"+1": 0, "0": 1, "-1": 0}, "capture_of_a_carrier": {"charge_before": 0, "captures": "electron", "zero_phonon_line_eV": 4.95, "relaxation_energy_eV": 1.03, "mean_phonon_energy_meV": 65, "huang_rhys_factor": 15.9, "classical_barrier_to_nonradiative_capture_eV": 3.76, "emission_peak_if_radiative_eV": 3.93, "emission_width_at_300_K_eV": 0.66}}, "ground_state": {"method": "r²SCAN", "program": "our DFT code", "energy_above_hull_meV_per_atom": 58, "magnetic_order": "none"}, "notes_on_the_results": {"notes": ["Aligned by the mean electrostatic potential, HSE06's valence-band top lies 0.72 eV below r²SCAN's, and its conduction-band bottom 0.41 eV above r²SCAN's, whose gap is 5.12 eV with the supercell's settings. These values leave out spin–orbit coupling, which narrows the ground state's gap by 0.05 eV. Unless it is said below, a deep level stays put while those edges move, so its depth changes by that edge's shift.", "At a charge of −1, it has 4 O at 1.79 to 1.93 Å, where Ta had 4 O at 1.84 to 1.93 Å. At a charge of 0, with one unpaired electron and 72% of the atoms' spin on two O, it has 4 O at 1.77 to 1.89 Å, where Ta had 4 O at 1.84 to 1.93 Å. At a charge of +1, it has 5 O at 1.74 to 2.01 Å, where Ta had 4 O at 1.84 to 1.93 Å, and lies 0.3 Å off the site, and one O atom has moved 1.2 Å off its site, and two O have formed a bond of 1.49 Å. At a charge of +2, with one unpaired electron and 85% of the atoms' spin on two O, it has 5 O at 1.72 to 2.09 Å, where Ta had 4 O at 1.84 to 1.93 Å, and lies 0.4 Å off the site, and one O atom has moved 1.4 Å off its site, and two O have formed a bond of 1.36 Å.", "These energies put the crystal 49 meV per atom above its competing phases of other formulas, so it is taken as level with them, which narrows the chemical potentials' range or fixes them.", "At a charge of 0 the defect can capture an electron from the conduction-band bottom, which frees 4.95 eV. The atoms then move, by 2.5 amu^½ Å in mass-weighted distance, and give 1.03 eV to phonons, so the emission peaks at 3.93 eV. Of that relaxation, 0.37 eV is the correction for the cell's size, mostly for the ions' polarisation beyond it. The motion and its forces are only those within the cell. By the forces that set off that motion, the phonons' mean energy is 65 meV, and so the Huang–Rhys factor is 16. That makes the band 0.61 eV wide at half its height in the cold, and 0.66 eV at 300 K. The two states' parabolas cross 3.8 eV up, which is the classical barrier to capture without light. Any error in HSE06's gap passes into these energies. Stiff modes rule the phonons' mean energy, so the Huang–Rhys factor is a lower bound. This isn't the light of a transition within Ti's own d or f shells, which wasn't calculated. The electron is taken from its band's edge, though by this method it first traps itself in this crystal, by 0.74 eV, which would lower the zero-phonon line by as much. In our tests in GaN, this method's emission peaks were 0.15 to 0.9 eV too low.", "At a charge of +2 the last hole lies on the host, is repelled by the defect, and is bound by less than the valence-band top moves from r²SCAN to HSE06, so that charge isn't counted. Whether a charge more positive than +1 is stable isn't known, since that turns on an energy that this method can't give.", "These numbers aren't settled, and are only for information. With the Fermi level at the valence-band top, the formation energy came out at 1.95 eV at a charge of +3 and 0.22 eV at +2. Counted from the valence-band top, the runs put the level (+2/+1) at 0.63 eV.", "O₂ is taken as no richer than at 1000 K and 1 bar, and all else is at 0 K. With the Fermi level less than 2.90 eV below the conduction-band bottom its energy is below zero, so it would form until it had pushed the Fermi level back.", "The charge 0 is stable by only 0.05 eV, which is within this method's error, so it may not be stable at all. This Ti has no valence electron left to give once the defect's charge is −1, so at +1 the further holes are on the host's atoms. Only the nearest neighbours are listed, so longer bonds may be left out. In such a compound of Ta, HSE06's gap may be too wide as well as too narrow, and the levels' depths err with it. The edges' error also passes into the formation energies of charged states, and of those with a shallow or localised carrier.", "The remaining notes are on the crystal's structure and ground state.", "The crystal lies 58 meV per atom above another structure of this formula, one built by analogy with a form of Ca₂Nb₂O₇, in space group P2_1.", "Another structure of this formula, a measured one (COD 1001177) in space group Fd-3m, lies 42 meV per atom below the crystal."]}, "run_times": {"this_property": ["Our DFT code, r²SCAN single point (11 atoms, 60 k-points): 6 s on 4 vCPUs (AMD EPYC).", "Our DFT code, HSE06 single point with band energies (11 atoms, 30 k-points, bands at 7 k-points): 57 s on 16 vCPUs (AMD EPYC).", "Our DFT code, r²SCAN single point with band energies (11 atoms, 135 k-points, bands at 4 k-points): 7 s on 4 vCPUs (AMD EPYC).", "Our DFT code, r²SCAN DFPT Γ-point phonons, permittivity and Born charges with their ground state (11 atoms, 60 k-points, further k-points of its own for the field's response): 20 s on 16 vCPUs (AMD EPYC).", "pydefect, finite-size charge corrections, 23 runs: 2 to 3 s each on 4 vCPUs, summing to 62 s.", "Its runs, timed or not, include those on the perfect crystal, and any on an element, but not those behind its hull of competing phases."]}}